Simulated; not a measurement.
{"formula": "SrCrIrO6", "space_group": "P312", "property": "Bader charges", "method": {"name": "r²SCAN, with Bader's analysis of the density", "program": "our DFT code", "known_error": "In our tests on over 100 crystals, our DFT code's and VASP's mean charges of an element differed by 0.01 e in the median, and by about 0.3 e at most, in perchlorates, where our DFT code's match a calculation with all the electrons."}, "notes": ["A Bader charge is not an oxidation state: in a salt it's usually smaller, and in an alloy it also counts how the atoms share the space.", "Our own script averages the atoms' charges, and gives any maximum of the density on a bond between two like atoms of a non-metal or metalloid to those atoms.", "The values leave out spin–orbit coupling.", "The remaining notes are on the crystal's structure and ground state.", "The magnetic orders were compared without spin–orbit coupling, which is strong on Ir, and can change which is lowest.", "r²SCAN can choose the wrong magnetic order, or give one to a crystal that really has none."], "caution": "The crystal's structure or ground state is in some doubt; see the notes after the results.", "structure": {"cell": {"a": 5.106, "c": 5.336}, "sites": [["Sr", "1a", 0, 0, 0], ["Cr", "1d", "1/3", "2/3", 0.5], ["Ir", "1f", "2/3", "1/3", 0.5], ["O", "6l", 0.3767, -0.005, 0.6964]], "relaxed_in": "r²SCAN", "starting_structure": "a calculated one from the Alexandria database"}, "values": {"mean_charges_e": {"Sr": 1.71, "Cr": 2.08, "Ir": 2.22, "O": -1.0}, "mean_basin_volumes_Å3": {"Sr": 17.6, "Cr": 6.7, "Ir": 11.0, "O": 14.2}}, "ground_state": {"method": "r²SCAN", "program": "our DFT code", "energy_above_hull_meV_per_atom": 193, "magnetic_order": "antiferromagnetic"}, "notes_on_the_results": {"notes": ["The remaining notes are on the crystal's structure and ground state.", "In its magnetic order, a distortion strains the crystal by up to 1.3% and shifts atoms by up to 0.05 Å, which is averaged out in the structure that is given.", "The ground state's band edges weren't searched for again with spin–orbit coupling, so its gap with that may be too wide.", "Without a U, the gap in r²SCAN of a compound with moments on an open d shell can be several times too narrow."]}, "run_times": {"this_property": ["Our DFT code, r²SCAN single point with Bader charges (36 atoms, 300 k-points, spin-polarised): 2.2 min on 16 vCPUs (AMD EPYC)."]}}